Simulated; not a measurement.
{"formula": "TmAu", "space_group": "Pm-3m", "property": "relaxed structure and ground state", "method": {"name": "LAK", "program": "VASP 6.6.1", "in_general": "The crystal is relaxed with density functional theory in VASP, a plane-wave PAW code, using LAK, a meta-GGA functional, with spin. DFT starts from a learned potential's guess (PET-MAD or PET-OMat) where that lies near the starting structure, and from the starting structure too where the guess goes far. A few collinear magnetic orders are tried wherever a moment survives, and the relaxation keeps the starting symmetry unless such an order lowers it. All this is at 0 K, for perfectly ordered crystals, without zero-point energy, spin–orbit coupling, a Hubbard U or long-range dispersion forces. VASP gives the energies, forces and stresses, and our own optimiser moves the atoms and the cell, with the stress corrected for the finite cutoff.", "caveats": ["Holding 4f in the core can leave false steps in formation energy against La and Lu, which keep it in the valence. We haven't measured them in LAK. A frozen 4f shell overstates the lanthanides' contraction. In our r²SCAN tests against measured cells, insulators' volumes were typically 2% too large with Pr or Nd and 1 to 2% too small with Dy to Tm, against 0.5% too large with Y, La or Lu.", "Our PAW files hold the 4f electrons of Tm in the core, as those of a trivalent ion, so its 4f moments and levels are left out unless a method treats that shell by name."]}, "notes": ["Tm is calculated as trivalent, with its 4f electrons held in the core, so their moment and levels are left out.", "Holding 4f in the core can leave false steps in formation energy against La and Lu, which keep it in the valence. We haven't measured them in LAK. A frozen 4f shell overstates the lanthanides' contraction. In our r²SCAN tests against measured cells, insulators' volumes were typically 2% too large with Pr or Nd and 1 to 2% too small with Dy to Tm, against 0.5% too large with Y, La or Lu."], "structure": {"cell": {"a": 3.576}, "sites": [["Tm", "1a", 0, 0, 0], ["Au", "1b", 0.5, 0.5, 0.5]], "relaxed_in": "LAK", "starting_structure": "a measured one from the Crystallography Open Database", "before_relaxation": {"space_group": "Pm-3m", "cell": {"a": 3.52}, "sites": [["Tm", "1a", 0, 0, 0], ["Au", "1b", 0.5, 0.5, 0.5]]}}, "values": {"volume_Å3_per_atom": 22.87, "density_g_per_cm3": 13.28, "formation_energy_eV_per_atom": -0.845, "band_gap_eV": 0.0, "magnetic_order_without_4f_moments": "none"}, "measured": ["Measured at an unlisted temperature: a = 3.520 Å (McMasters et al., Journal of the Less Common Metals, 1971; COD 1510316). The relaxed volume is 4.8% larger."], "notes_on_the_results": {"notes": ["Relaxed TmAu: space group Pm-3m, 2 atoms in the primitive cell, 22.87 Å³ per atom, 13.28 g/cm³", "Neighbours: Tm has 8 Au at 3.10 Å and 6 Tm at 3.58 Å. Au has 8 Tm at 3.10 Å and 6 Au at 3.58 Å.", "Formation energy: −0.845 eV per atom, from hcp Tm (space group P6_3/mmc, with weak ferromagnetic 5d moments in LAK) and fcc Au (space group Fm-3m).", "Magnetism: no moments. No lower state came from starting with parallel or opposed spins. Tm's 4f moment is left out, since its 4f electrons are held in the core.", "Band gap (LAK): none, so it is a metal. The density of states at the Fermi level, averaged over about 0.1 eV, is 0.47 per eV per atom."]}, "run_times": {"this_calculation": ["VASP, LAK single point, 6 runs (light settings): from 27 s (2 atoms, 864 k-points) to 2.1 min (4 atoms, 432 k-points, spin-polarised) on 4 vCPUs (AMD EPYC), summing to 7.2 min.", "The learned potential PET-OMat, finite-difference Hessian to precondition DFT's relaxation, 2 runs (2 atoms): 6 to 7 s each on 4 vCPUs (Intel Xeon).", "VASP, LAK relaxation, 2 runs (2 atoms, 3 steps): 87 s (11×11×11 k-mesh) and 2.0 min (2,916 k-points) on 4 vCPUs (AMD EPYC).", "VASP, LAK single point with band energies (2 atoms, 11×11×11 k-mesh, bands at 118 k-points): 74 s on 4 vCPUs (AMD EPYC).", "Together these used 48 vCPU-minutes."]}}